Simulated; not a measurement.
{"material": "amorphous Sb₃₄Ge₁₅Se₅₁", "nominal_atomic_percent": {"Ge": 15.0, "Sb": 34.0, "Se": 51.0}, "how_its_cells_were_made": "A learned potential (a NEP) cooled 6 melts of about 100 atoms (starting temperature 1200 K) at 0.7 K/ps, under 0.3 GPa, and another, PET-MAD, annealed them. VASP, in r²SCAN+rVV10 without spin, then relaxed each glass's atoms and volume at 0 K. The melts were cooled under a load, which was chosen to bring six trial glasses near their measured densities. So fast a quench leaves more disorder than a real glass has, and the composition may really crystallise or unmix.", "cell": "Number 6 of 6. One cell's values scatter about the glass's.", "atoms_in_the_cell": {"Ge": 15, "Sb": 34, "Se": 51}, "structure": {"method": "A learned potential's quench, last relaxed in r²SCAN+rVV10 by our DFT code.", "cubic_cell_side_angstrom": 14.396, "positions_angstrom": {"Ge": [[10.92, 4.31, 7.64], [12.2, 1.27, 8.78], [0.26, 10.62, 5.26], [2.73, 11.37, 5.59], [0.88, 11.35, 8.96], [7.41, 12.42, 4.44], [13.53, 14.23, 5.6], [13.01, 3.76, 14.38], [6.82, 10.12, 10.54], [5.69, 12.37, 10.57], [13.23, 8.48, 10.95], [2.81, 13.87, 5.37], [0.34, 7.75, 8.02], [8.1, 9.83, 12.69], [8.66, 7.5, 3.62]], "Sb": [[1.87, 2.85, 10.14], [4.78, 4.76, 8.78], [5.02, 3.6, 12.62], [4.46, 10.14, 3.93], [7.17, 6.76, 13.41], [10.02, 8.22, 8.68], [4.16, 7.59, 8.6], [0.01, 0.14, 0.18], [9.14, 5.05, 0.25], [12.27, 13.89, 12.69], [10.11, 10.41, 2.26], [13.71, 11.39, 12.52], [8.12, 13.36, 14.15], [12.77, 7.78, 13.59], [9.83, 4.78, 11.83], [1.06, 6.6, 4.36], [7.41, 10.31, 0.95], [5.65, 3.61, 2.0], [10.91, 4.58, 3.89], [8.3, 10.51, 8.33], [7.91, 0.98, 5.9], [9.74, 12.5, 9.85], [1.97, 1.99, 2.48], [4.29, 1.71, 5.99], [2.53, 9.54, 1.66], [5.41, 6.35, 4.85], [6.4, 8.24, 6.82], [7.44, 1.13, 12.28], [11.18, 8.5, 5.98], [3.72, 13.57, 9.1], [3.3, 10.67, 12.69], [10.15, 1.96, 11.84], [12.4, 0.54, 2.28], [1.61, 5.58, 0.34]], "Se": [[4.92, 5.45, 0.1], [4.19, 1.78, 0.94], [3.16, 10.81, 7.86], [1.93, 12.77, 10.77], [1.02, 7.83, 13.57], [12.1, 6.03, 5.93], [14.3, 8.88, 3.65], [11.25, 2.55, 1.03], [12.54, 4.81, 12.31], [11.66, 14.06, 7.05], [13.2, 12.26, 4.22], [9.09, 14.08, 3.98], [13.25, 9.81, 7.15], [9.51, 11.8, 12.41], [1.1, 8.99, 10.13], [6.05, 1.37, 4.11], [4.43, 8.99, 14.37], [5.93, 4.38, 6.45], [12.49, 10.25, 0.09], [12.99, 6.69, 9.4], [13.73, 1.81, 4.22], [4.05, 1.45, 10.51], [9.9, 1.78, 9.25], [8.22, 6.59, 7.69], [6.89, 7.94, 1.88], [2.96, 4.83, 11.52], [5.14, 12.6, 12.86], [2.04, 11.77, 0.28], [8.4, 5.01, 3.56], [5.49, 12.35, 3.0], [10.46, 13.36, 0.74], [7.7, 2.81, 0.5], [0.46, 2.48, 13.62], [2.39, 4.1, 7.92], [13.58, 0.25, 10.38], [6.89, 5.0, 11.33], [10.62, 7.85, 2.18], [6.62, 13.07, 6.59], [2.93, 3.31, 4.48], [13.19, 3.26, 8.04], [2.85, 6.51, 2.46], [10.43, 2.77, 5.63], [2.14, 13.9, 3.1], [3.14, 7.39, 5.76], [5.31, 8.35, 10.88], [12.2, 10.62, 10.45], [13.74, 5.31, 1.65], [9.53, 7.99, 12.23], [7.46, 13.97, 10.01], [8.53, 10.34, 4.58], [1.01, 14.26, 7.01]]}}, "density": {"method": "The volume that VASP's r²SCAN+rVV10 gave after the learned potential's quench.", "known_error": "It was about 4% under the measured density in 32 chalcogenide glasses and films.", "g_per_cm3": 5.15}, "thermal_conductivity": {"method": "Calculated by the harmonic theory of Allen and Feldman, in r²SCAN+rVV10 without spin, by our plane-wave PAW DFT code. That relaxed the cell's atoms again at its volume, to 0.003 eV/Å, and found its force constants by perturbation theory, at 300 eV and Γ. They were interpolated to 4×4×4 wavevectors, with the long-ranged forces of the Born charges. A mode's diffusivity sums its couplings to the others by the heat flux, and we gave that sum's delta function a Gaussian's standard deviation of 0.35 meV, which is four spacings of the lower half of the modes. The modes have Bose–Einstein statistics, and the structure is frozen at every temperature. Anharmonicity, the long free paths of sound waves, any electrons' heat and a film's interfaces are left out.", "known_error": "It usually reads low, and it failed its check on changes. For about 35 chalcogenide glasses and films at room temperature, it gave a median of about 0.75 of the measured value, and 0.6 to 1.15 for eight in ten. Most bulk selenides read about 0.7, as did Ge₂Sb₂Te₅, the best-measured film, while one laboratory's films and two Te-rich glasses mostly read high. It followed the changes among bulk Ge–Ga–Se glasses, but among like tellurides it did worse than assuming none. Other temperatures are unchecked, and many such glasses soften or crystallise below 600 K.", "at_300_k_w_per_m_k": 0.167, "along_x_y_and_z_at_300_k_w_per_m_k": [0.153, 0.178, 0.169], "by_temperature_w_per_m_k": {"100 K": 0.152, "150 K": 0.16, "200 K": 0.164, "250 K": 0.166, "300 K": 0.167, "400 K": 0.168, "500 K": 0.168, "600 K": 0.168}}, "dielectric_response": {"method": "Perturbation theory in r²SCAN+rVV10 by our DFT code, on one shifted k-point, with the ions' part from the harmonic modes at Γ. One soft mode can dominate that part in a cell.", "known_error": "These weren't checked against measurements, and defect levels in a quenched cell's gap can inflate them. In 99 chalcogenide cells the electronic constant was a median 6% above that of a method in VASP, and the static one 9%. In this cell, the program warned that the k-points may be too few for this response.", "electronic_dielectric_constant": 12.7, "static_dielectric_constant": 28.9, "mean_born_charges_e": {"Ge": 2.07, "Sb": 2.23, "Se": -2.09}}, "run_times": ["r²SCAN+rVV10 relaxation, perturbation theory with a field and Allen–Feldman sums in our DFT code (100 atoms): 1,007 s on 16 vCPUs (AMD EPYC)."]}